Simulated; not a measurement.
{"formula": "PdSnS", "space_group": "Pca2_1", "property": "Seebeck coefficient against doping and temperature", "of": {"carriers": "holes"}, "method": {"name": "Boltzmann equation at a constant relaxation time, on HSE06's bands with spin–orbit coupling, as our own script fitted them to its levels and r²SCAN's", "program": "The DFT code and BoltzTraP2 26.3.1", "known_error": "In our tests on 16 doped crystals with gaps under 1 eV in r²SCAN, it missed 66 measured coefficients by 20 μV/K in the median, and nine in ten by under 70."}, "notes": ["The undoped values hang on the gap, and the coefficient above all on the assumption that electrons and holes have the same relaxation time. At 300 K they hold only for a perfect crystal, since a real one's defects can outnumber so few carriers.", "Each mass is that of one parabolic band with as many holes and the same conductivity or Seebeck coefficient. Those are of the holes alone, and count the undoped crystal's own among them.", "The values without an axis are for grains of all orientations side by side.", "While one sign of carrier conducts, the coefficient depends on how the relaxation time changes with energy, and not on its length. The second set of values has scattering in proportion to the density of states, which in doped crystals missed measurements by more, nearly always falling short, and sometimes had the wrong sign.", "The highest power factor is sought among the dopings of 10¹⁷ to 10²¹ per cm³ that give the coefficient the carriers' own sign, and leave the Fermi level within 0.5 eV of the gap.", "Doping only moves the Fermi level in the static crystal's bands, which is crude at 10²¹ per cm³. Phonon drag and polarons are left out, and whether the crystal can be so doped or so heated isn't calculated."], "caution": "Some of these results are doubtful; see the notes after them.", "values": {"net_doping_per_cm3": [1e+18, 1e+19, 1e+20, 1e+21], "seebeck_coefficient_microvolt_per_K": {"300 K": [533, 342, 177, 52], "600 K": [-44, 346, 260, 93], "900 K": [-81, 5, 266, 124]}, "seebeck_coefficient_with_scattering_by_density_of_states_microvolt_per_K": {"300 K": [418, 233, 91, 35], "600 K": [-241, 101, 181, 61], "900 K": [-180, -152, 137, 82]}, "seebeck_coefficient_by_axis_microvolt_per_K": {"a": {"300 K": [510, 322, 163, 56], "600 K": [-237, 230, 254, 110], "900 K": [-212, -154, 233, 153]}, "b": {"300 K": [539, 347, 180, 50], "600 K": [173, 403, 261, 87], "900 K": [81, 162, 282, 111]}, "c": {"300 K": [534, 344, 178, 53], "600 K": [-165, 290, 262, 100], "900 K": [-162, -90, 251, 135]}}, "conductivity_over_relaxation_time_1e18_per_ohm_m_s": {"300 K": [0.06, 0.59, 5.5, 45], "600 K": [0.36, 0.59, 5.0, 42], "900 K": [2.1, 2.1, 4.8, 38]}, "conductivity_over_relaxation_time_by_axis_1e18_per_ohm_m_s": {"a": {"300 K": [0.029, 0.28, 2.4, 17], "600 K": [0.27, 0.29, 2.1, 17], "900 K": [1.7, 1.5, 2.1, 17]}, "b": {"300 K": [0.11, 1.1, 10, 85], "600 K": [0.44, 1.0, 9.2, 77], "900 K": [2.5, 2.7, 8.5, 68]}, "c": {"300 K": [0.043, 0.43, 4.0, 32], "600 K": [0.36, 0.46, 3.6, 31], "900 K": [2.2, 2.0, 3.7, 30]}}, "undoped_seebeck_coefficient_microvolt_per_K": {"300 K": -266, "600 K": -126, "900 K": -90}, "undoped_seebeck_coefficient_with_scattering_by_density_of_states_microvolt_per_K": {"300 K": -505, "600 K": -262, "900 K": -182}, "undoped_seebeck_coefficient_by_axis_microvolt_per_K": {"a": {"300 K": -470, "600 K": -287, "900 K": -218}, "b": {"300 K": 50, "600 K": 88, "900 K": 71}, "c": {"300 K": -420, "600 K": -230, "900 K": -169}}, "undoped_conductivity_over_relaxation_time_1e18_per_ohm_m_s": {"300 K": 0.0044, "600 K": 0.38, "900 K": 2.2}, "undoped_conductivity_over_relaxation_time_by_axis_1e18_per_ohm_m_s": {"a": {"300 K": 0.0037, "600 K": 0.31, "900 K": 1.7}, "b": {"300 K": 0.0047, "600 K": 0.43, "900 K": 2.5}, "c": {"300 K": 0.0047, "600 K": 0.4, "900 K": 2.3}}, "undoped_carriers_of_each_sign_per_cm3": {"300 K": 2.1e+16, "600 K": 2.4e+18, "900 K": 1.6e+19}, "fermi_level_below_the_valence_band_top_eV": {"300 K": [-0.08, -0.02, 0.05, 0.2], "600 K": [-0.19, -0.12, 0.0, 0.19], "900 K": [-0.21, -0.19, -0.06, 0.17]}, "conductivity_mass_in_electron_masses": {"300 K": [0.47, 0.47, 0.51, 0.63], "600 K": [0.55, 0.55, 0.57, 0.67], "900 K": [0.63, 0.63, 0.64, 0.74]}, "seebeck_mass_in_electron_masses": {"300 K": [1.4, 1.4, 1.7, 1.7], "600 K": [1.7, 1.7, 1.7, 1.7], "900 K": [1.7, null, 1.7, 1.6]}, "highest_power_factor_over_relaxation_time_1e10_W_per_m_K2_s": {"300 K": 20, "600 K": 45, "900 K": 64}, "doping_at_that_power_factor_per_cm3": {"300 K": 2e+20, "600 K": 4e+20, "900 K": 6e+20}, "seebeck_coefficient_at_that_power_factor_microvolt_per_K": {"300 K": 124, "600 K": 156, "900 K": 166}, "gap_of_these_bands_eV": 0.33}, "structure": {"cell": {"a": 6.181, "b": 6.186, "c": 6.15}, "sites": [["Pd", "4a", 0.0062, 0.2346, 0], ["Sn", "4a", 0.1128, 0.6354, 0.1096], ["S", "4a", 0.1228, 0.1299, 0.3764]], "relaxed_in": "r²SCAN", "starting_structure": "a calculated one from the Open Quantum Materials Database"}, "ground_state": {"method": "r²SCAN", "program": "dft", "energy_above_hull_meV_per_atom": 0, "magnetic_order": "none"}, "notes_on_the_results": {"notes": ["The bands are r²SCAN's, corrected by a fit to HSE06's own levels at 38 k-points. Near the edges the fit misses a point that is left out of it by about 7 meV, on average.", "The bands have a gap of 0.33 eV, against a gap of 0.17 eV in r²SCAN with spin–orbit coupling.", "Within 0.3 eV of their top, the valence bands have maxima at a point near k = (0.33, 0.32, 0) (4 valleys, in one spin–orbit branch), at a point near k = (0.33, 0.33, 0) (4 valleys, in one spin–orbit branch, 0.06 eV lower), at a point near k = (0, 0.27, 0) (2 valleys, in one spin–orbit branch, 0.09 eV lower) and at the zone-boundary point k = (0.5, 0.5, 0) (one valley, 0.18 eV lower). Here k is in the reciprocal axes of the conventional cell. Valleys with a barrier of under 15 meV between them count as one. Where the coupling parts the spins, a valley that is named for a point may lie beside it. Where two bands cross, the interpolation can make the crossing look like a valley.", "The sums count the calculated bands' states within 1.2 eV of the band edges, with BoltzTraP2's limit on the Fermi function's argument (fd._FD_XMAX) set to 60. For the second set, our script finds the mean squared velocity at each energy in bins of 0.005 meV, on up to eight randomly shifted k-meshes.", "BoltzTraP2 interpolated the bands from 584 k-points that symmetry leaves distinct, and misses further points near the edges by about 3 meV. As a check, the sums were repeated with those further points in the interpolation, with other random shifts. That changes the given tables of Seebeck coefficients and conductivities by 1% or less, with a coefficient's size taken as at least 86 μV/K and at most 500. A Seebeck mass is also null where the coefficient is under 10 μV/K in size.", "The undoped crystal's own electrons and holes change the coefficient by 10 μV/K or more up to 10¹⁹ per cm³ at 600 K and up to 10²⁰ at 900 K, and the second set's often at heavier doping and lower temperature too. Those values, of which some even have their sign reversed, hang on the gap, and on giving electrons and holes the same relaxation time.", "The remaining notes are on the crystal's structure and ground state.", "In r²SCAN, a gap as narrow as this crystal's is often half the real one, or less."]}, "run_times": {"this_property": ["r²SCAN+SOC single point with band energies, 10 runs (12 atoms, 96 k-points): from 22 s (bands at 8 k-points) to 50 s (bands at 94 k-points) on 16 vCPUs (AMD EPYC), summing to 6.8 min.", "Gaussian-process model of a hybrid's correction to the bands, 3 runs: 3 to 5 s each on 4 vCPUs (Intel Xeon), summing to 12 s.", "HSE06+SOC single point with band energies, 3 runs (12 atoms, 3×3×3 k-mesh, light settings): from 83 s (bands at 9 k-points) to 96 s (bands at 12 k-points) on 32 vCPUs (AMD EPYC), summing to 4.5 min.", "BoltzTraP2, band interpolation and Boltzmann transport, 2 runs (12 atoms, 24 bands): 48 s (584 irreducible k-points) and 55 s (620 irreducible k-points) on 4 vCPUs (AMD EPYC).", "BoltzTraP2, band interpolation and search for valleys (12 atoms, 24 bands, 584 irreducible k-points): 12 s on 4 vCPUs (Intel Xeon).", "Together these used 4.4 vCPU-hours."]}}